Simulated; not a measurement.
{"formula": "Zr2Ir", "space_group": "I4/mcm", "property": "shifts of the vibrations at Γ with pressure", "method": {"name": "harmonic modes at Γ, from force constants by perturbation theory in r²SCAN, in cells with 2% less and more volume, with the shape and atoms relaxed", "program": "The DFT code, with our own scripts for the modes and their slopes", "known_error": "In our only test on a metal, Sb, the slope was nearly twice the measured one, while in 14 insulators without moments, half of 62 measured slopes, all under 10 cm⁻¹ per GPa, were met within 0.4."}, "notes": ["A Grüneisen parameter is −d ln ν/d ln V, and a slope is that times the frequency over the bulk modulus, both at zero pressure and 0 K.", "In our tests, two codes' Grüneisen parameters differed by up to 0.15 for lines above 170 cm⁻¹, and mostly by up to 0.4 for those from 90 to 150, and none under 90 was compared. For a line near 90 cm⁻¹ that pressure softens fast, they were −5.9 and −4.4.", "In our tests on 20 non-magnetic metals in r²SCAN, 1.5 times the k-points along each axis changed the highest line's Grüneisen parameter by 3% or less in 18, and by 10 and 14% in the other two.", "The k-points can move a metal's low modes far: in our tests a denser mesh raised one by half in one metal, and made a large imaginary one real in another.", "Wavevectors q are in the reciprocal axes of the conventional cell.", "The values leave out spin–orbit coupling.", "The remaining notes are on the crystal's structure and ground state.", "A real form can lie above another if it is made at high pressure or temperature. DFT can also misrank two forms, as r²SCAN puts rutile above anatase, and hcp Co above bcc."], "caution": "Some of these results are doubtful; see the notes after them.", "values": {"highest_mode_slope_cm-1_per_GPa": 3.0, "highest_mode_gruneisen_parameter": 2.02, "least_gruneisen_parameter_of_modes_from_50_cm-1": null, "modes": [{"frequency_cm-1": 85, "symmetry": "Eg", "allowed_in": "Raman", "gruneisen_parameter": -0.4, "slope_cm-1_per_GPa": -0.2, "kinetic_energy_and_motion": "Ir 98%"}, {"frequency_cm-1": 93, "symmetry": "Eu", "allowed_in": "infrared", "gruneisen_parameter": -0.2, "slope_cm-1_per_GPa": -0.2, "kinetic_energy_and_motion": "Zr 65%, Ir 35%"}, {"frequency_cm-1": 109, "symmetry": "A2u", "allowed_in": "infrared", "gruneisen_parameter": 1.7, "slope_cm-1_per_GPa": 1.4, "kinetic_energy_and_motion": "Zr 51%, Ir 49%"}, {"frequency_cm-1": 126, "symmetry": "B1u", "allowed_in": "neither Raman nor infrared", "gruneisen_parameter": 2.3, "slope_cm-1_per_GPa": 2.1, "kinetic_energy_and_motion": "Zr 100%"}, {"frequency_cm-1": 131, "symmetry": "B1g", "allowed_in": "Raman", "gruneisen_parameter": 3.1, "slope_cm-1_per_GPa": 2.9, "kinetic_energy_and_motion": "Zr 100%"}, {"frequency_cm-1": 133, "symmetry": "A2g", "allowed_in": "neither Raman nor infrared", "gruneisen_parameter": 1.3, "slope_cm-1_per_GPa": 1.2, "kinetic_energy_and_motion": "Ir 55%, Zr 45%"}, {"frequency_cm-1": 145, "symmetry": "B2g", "allowed_in": "Raman", "gruneisen_parameter": 0.4, "slope_cm-1_per_GPa": 0.4, "kinetic_energy_and_motion": "Zr 100%"}, {"frequency_cm-1": 155, "symmetry": "A1g", "allowed_in": "Raman", "gruneisen_parameter": null, "slope_cm-1_per_GPa": null, "kinetic_energy_and_motion": "Zr 100%"}, {"frequency_cm-1": 167, "symmetry": "Eu", "allowed_in": "infrared", "gruneisen_parameter": 2.2, "slope_cm-1_per_GPa": 2.7, "kinetic_energy_and_motion": "Zr 86%"}, {"frequency_cm-1": 185, "symmetry": "Eg", "allowed_in": "Raman", "gruneisen_parameter": 0.21, "slope_cm-1_per_GPa": 0.3, "kinetic_energy_and_motion": "Zr 98%"}, {"frequency_cm-1": 203, "symmetry": "A2g", "allowed_in": "neither Raman nor infrared", "gruneisen_parameter": 2.02, "slope_cm-1_per_GPa": 3.0, "kinetic_energy_and_motion": "Zr 55%, Ir 45%"}], "bulk_modulus_GPa": 138, "percent_change_of_axes_for_1_percent_of_volume": {"a": 0.28, "c": 0.44}}, "structure": {"cell": {"a": 6.502, "c": 5.779}, "sites": [["Zr", "8h", 0.1735, 0.6735, 0], ["Ir", "4a", 0, 0, 0.25]], "relaxed_in": "r²SCAN", "starting_structure": "a calculated one from the Materials Project"}, "ground_state": {"method": "r²SCAN", "program": "dft", "energy_above_hull_meV_per_atom": 33, "magnetic_order": "none"}, "notes_on_the_results": {"notes": ["The line at 155 cm⁻¹ moves too unevenly on the two sides to have a single slope. Squeezing and stretching give Grüneisen parameters of 0.30 and −1.08. Any other figure for such a line is the mean of the two sides', and counts as no value.", "If it's really a metal, free electrons largely hide the infrared lines.", "Its harmonic spectrum, by frozen waves, has a mode of 52i cm⁻¹ at q = (1/2, 1/2, 0), so the crystal may distort at 0 K, and all of this is for the undistorted structure.", "The remaining notes are on the crystal's structure and ground state.", "The crystal lies 33 meV per atom above another structure of this formula, one from Alexandria in space group Pnma."]}, "run_times": {"this_property": ["r²SCAN relaxation in a fixed cell, 7 runs (6 atoms, 9×9×9 k-mesh): from 6 s (1 step) to 9 s (3 steps) on 16 vCPUs (AMD EPYC), summing to 52 s.", "r²SCAN DFPT Γ-point phonons with their ground state, 3 runs (6 atoms, 9×9×9 k-mesh): 2.9 to 3.4 min each on 16 vCPUs (AMD EPYC), summing to 9.3 min.", "Together these used 2.7 vCPU-hours."]}}